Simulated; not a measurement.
{"reaction": "GeH3(NHtBu) → GeH2 + tBuNH2", "what": "Reductive elimination of H–NHtBu from (tert-butylamino)germane, in the gas", "ligands": {"NHtBu": "tert-butylamido"}, "about": "Each species is calculated as one uncharged molecule in vacuum, in its lowest form found, whatever its form in a real solid, liquid or vapour. Molecules are chosen to fill series, and some have never been made.", "series": ["Reductive elimination of H–NHtBu from MH3(NHtBu), in the gas", "Reductive elimination of H–X from GeH3X, in the gas"], "method": {"program": "The DFT code, in Gaussian basis sets, with all electrons and scalar relativity (X2C).", "structures": "Shapes, conformers and spins were searched with the learned potential OrbMol-v2. The lowest few of each spin were then relaxed in PBE0-D3(BJ), which also gave the harmonic vibrations. That used x2c-TZVPPall on C and H, and the energies' basis on other atoms.", "energies": "Single points on those structures, each with a search for lower electronic states, in x2c-TZVPPall (quadruple zeta from K on) with added diffuse functions, and with no counterpoise correction. Open shells are unrestricted, and so is a singlet where that lowers it. Each species has the spin that is lowest in ωB97M-V, which is the main method. ωB97M(2) is a double hybrid.", "CCSD(T)": "On restricted Hartree–Fock orbitals, in x2c-TZVPPall, plus MP2's change on going to x2c-QZVPPall with added diffuse functions. Hf to Hg instead have cc-pwCVTZ-PP and cc-pwCVQZ-PP, with core potentials. The valence is correlated, with any shells just under it, and the rest is frozen. It isn't extrapolated to a complete basis.", "thermal_terms": "An ideal gas at 1 bar, of rigid rotors with PBE0-D3(BJ)'s unscaled harmonic vibrations. The entropy of modes under about 100 cm⁻¹ is damped by Grimme's formula. Only one conformer counts, so entropies and free energies of floppy molecules are rough. All the methods share these terms, and the spin–orbit shift.", "charges_and_bond_orders": "Intrinsic charges and spin populations come from the DFT code's own form of intrinsic atomic orbitals, and bond orders are Wiberg–Mayer indices in similar orbitals.", "spin_orbit_coupling": "Only degenerate radicals' first-order lowering is counted, from their PBE0 orbitals, or for a free atom from the DFT code's built-in PBE atom."}, "check_against_measurements": "This reaction counts as unchecked, as the check had too few cases like it. On 16 measured enthalpies of reductive elimination (of H2, CH4, SiH4 or a halogen, mostly from groups 13 and 14), ωB97M-V is off by a mean of 11 kJ/mol (3.7%), and passes the marks that were set beforehand.", "check_of_the_search": "Of 139 random reactions that were searched again, with 2.5 times the effort and other random starts, 0 of 263 species and 2 of 32 saddles came out over 4 kJ/mol lower. The largest fall in a barrier was 41 kJ/mol (13%). The reaction enthalpies moved by a mean of 0.1 kJ/mol (0.04%). That leaves out 1 whose repeat hadn't ended.", "products_less_reactants": {"enthalpy_at_298_K_kJ_per_mol": {"ωB97M-V": 138.5, "PBE0-D3(BJ)": 150.5, "r²SCAN-D4": 158.7, "ωB97M(2)": 151.1, "CCSD(T)": 147.1}, "agreement": "The 5 values agree on its sign. They span 20 kJ/mol, or 15% of ωB97M-V's.", "its_parts_kJ_per_mol": {"ωB97M-V electronic energy": 140.5, "spin–orbit shift": 0.0, "PBE0-D3(BJ) zero-point energy": -5.8, "heating to 298 K": 3.8}, "PBE0-D3(BJ)_entropy_at_298_K_J_per_mol_K": 156, "ωB97M-V_Gibbs_energy_at_1_bar_kJ_per_mol": {"298 K": 92, "500 K": 60, "700 K": 28}, "D3(BJ)_dispersion's_part_of_PBE0's_value_kJ_per_mol": 10.6}, "barrier": {"path": "One step, in the reactant's spin, in which a hydrogen moves from the centre to the ligand, which leaves. No other mechanism was searched, and one may be faster.", "search": "It's the lowest found in 24 tries with the learned potential OrbMol-v2, refined in PBE0-D3(BJ). Only the potential's own saddle, which lies close by, was followed downhill to both sides.", "check_against_measurements": "This reaction counts as unchecked, as the check had too few cases like it. A check on 9 measured activation energies (of β-hydride elimination from alkyls of B, Al and Ga, and of the decay of SiH4, Si2H6 and GeH4) missed its marks, as only 5 gave a saddle in PBE0. With ωB97M-V added for such saddles, 9 of the same cases give one, and ωB97M-V is off by a mean of 10 kJ/mol (6.3%), and most on Si2H6, whose saddle lies under its products. Its changes between like molecules are 83% off, and too few are clear for a verdict.", "from_the_separate_reactants_to_the_saddle_without_tunnelling": {"enthalpy_at_298_K_kJ_per_mol": {"ωB97M-V": 227.2, "PBE0-D3(BJ)": 213.8, "r²SCAN-D4": 205.5, "ωB97M(2)": 229.7, "CCSD(T)": 224.6}, "agreement": "The 5 values agree on its sign. They span 24 kJ/mol, or 11% of ωB97M-V's.", "its_parts_kJ_per_mol": {"ωB97M-V electronic energy": 235.5, "spin–orbit shift": 0.0, "PBE0-D3(BJ) zero-point energy": -8.4, "heating to 298 K": 0.1}, "PBE0-D3(BJ)_entropy_at_298_K_J_per_mol_K": 2, "ωB97M-V_Gibbs_energy_at_1_bar_kJ_per_mol": {"298 K": 227, "500 K": 226, "700 K": 226}, "D3(BJ)_dispersion's_part_of_PBE0's_value_kJ_per_mol": -0.1}, "saddle_in_PBE0-D3(BJ)": {"imaginary_wavenumber_cm⁻¹": 1503, "breaking": [{"bond": "Ge–H", "length_Å": 1.628, "order": 0.65}, {"bond": "Ge–N", "length_Å": 1.993, "order": 0.86}], "forming": [{"bond": "N–H", "length_Å": 1.47, "order": 0.3}], "moving_hydrogen's_intrinsic_charge_e": 0.16, "centre's_intrinsic_charge_e": 0.24, "atoms_Å": "Ge 0.000 0.000 0.000; H 0.719 -0.794 -1.119; H -0.137 1.437 -0.539; H -0.146 -0.124 1.616; C 2.986 1.034 3.037; C 2.199 1.348 1.771; C 3.142 1.519 0.587; C 1.379 2.614 1.974; N 1.277 0.229 1.513; H 3.581 0.126 2.910; H 3.670 1.849 3.281; H 2.309 0.888 3.881; H 3.758 0.627 0.448; H 3.807 2.373 0.733; H 2.575 1.688 -0.332; H 0.789 2.843 1.085; H 2.034 3.464 2.172; H 0.698 2.498 2.819; H 1.710 -0.667 1.706"}}, "rates": {"method": "Transition-state theory for this one path, with no tunnelling or recrossing. It's capped where the step or its reverse would outrun the collisions of hard spheres 5 Å across. It's the forward rate alone, in the high-pressure limit, so a small molecule at a reactor's pressure can be far slower, and a surface far faster. The rates aren't checked against measurements, and an error of 10 kJ/mol changes one 8-fold at 300 °C. The methods share their entropies, whose error can be tenfold too, and isn't in the spread.", "200 °C": {"log10_of_the_rate_per_s": {"ωB97M-V": -12.0, "PBE0-D3(BJ)": -10.5, "r²SCAN-D4": -9.6, "ωB97M(2)": -12.3, "CCSD(T)": -11.7}, "spread_across_methods_in_powers_of_ten": 2.7, "in_ωB97M-V": {"set_by": "the saddle", "ΔH_kJ_per_mol": 227, "log10_of_the_prefactor_of_exp(−ΔH/RT)_per_s": 13.0}}, "300 °C": {"log10_of_the_rate_per_s": {"ωB97M-V": -7.5, "PBE0-D3(BJ)": -6.3, "r²SCAN-D4": -5.6, "ωB97M(2)": -7.8, "CCSD(T)": -7.3}, "spread_across_methods_in_powers_of_ten": 2.2, "in_ωB97M-V": {"set_by": "the saddle", "ΔH_kJ_per_mol": 226, "log10_of_the_prefactor_of_exp(−ΔH/RT)_per_s": 13.1}}, "400 °C": {"log10_of_the_rate_per_s": {"ωB97M-V": -4.4, "PBE0-D3(BJ)": -3.4, "r²SCAN-D4": -2.7, "ωB97M(2)": -4.6, "CCSD(T)": -4.2}, "spread_across_methods_in_powers_of_ten": 1.9, "in_ωB97M-V": {"set_by": "the saddle", "ΔH_kJ_per_mol": 226, "log10_of_the_prefactor_of_exp(−ΔH/RT)_per_s": 13.1}}}, "species": [{"species": "GeH3(NHtBu)", "name": "(tert-butylamino)germane", "formula": "C4H13GeN", "spin": "singlet", "starts_relaxed": {"by the learned potential": 24, "by DFT, until clearly higher": 1}, "in_PBE0-D3(BJ)": {"bonds_to_the_centre": [{"ligand": "H", "count": 2, "distances_Å": {"Ge–H": 1.527}, "bond_order": 0.96, "relaxed_force_constant_N_per_m": 270, "ligand's_intrinsic_charge_e": -0.09}, {"ligand": "H", "count": 1, "distances_Å": {"Ge–H": 1.539}, "bond_order": 0.91, "relaxed_force_constant_N_per_m": 252, "ligand's_intrinsic_charge_e": -0.13}, {"ligand": "NHtBu", "count": 1, "distances_Å": {"Ge–N": 1.835}, "bond_order": 0.91, "relaxed_force_constant_N_per_m": 321, "ligand's_intrinsic_charge_e": -0.3}], "angles_degrees": {"H–Ge–H": [108, 109, 111], "H–Ge–N": [105, 109, 114]}, "centre's_charge_e": {"intrinsic": 0.61, "Bader": 1.6}, "dipole_moment_D": 0.87, "highest_filled_level_eV": -6.57, "orbital_gap_eV": 6.3, "zero_point_energy_kJ_per_mol": 424.4, "entropy_at_298_K_J_per_mol_K": 389, "strongest_harmonic_infrared_bands_[cm⁻¹,km/mol]": [[857, 157], [1262, 96], [2089, 141], [2155, 227], [3116, 63]], "atoms_Å": "Ge 0.000 0.000 0.000; H -1.089 -0.926 0.538; H 1.381 -0.547 0.402; H -0.060 0.070 -1.525; C 1.669 2.518 1.790; C 0.588 2.747 0.733; C 1.233 2.874 -0.641; C -0.174 4.029 1.055; N -0.384 1.654 0.697; H 2.220 1.597 1.588; H 2.385 3.343 1.813; H 1.220 2.433 2.783; H 1.823 1.988 -0.889; H 1.909 3.731 -0.666; H 0.473 3.007 -1.411; H -0.936 4.217 0.298; H 0.501 4.886 1.099; H -0.671 3.946 2.025; H -0.866 1.575 1.582"}}, {"species": "GeH2", "name": "germylene", "formula": "H2Ge", "spin": "singlet", "spins_tried": ["singlet", "triplet"], "starts_relaxed": {"by the learned potential": 18, "by DFT, until clearly higher": 6}, "in_PBE0-D3(BJ)": {"bonds_to_the_centre": [{"ligand": "H", "count": 2, "distances_Å": {"Ge–H": 1.589}, "bond_order": 0.99, "relaxed_force_constant_N_per_m": 214, "ligand's_intrinsic_charge_e": -0.1}], "angles_degrees": {"H–Ge–H": [91]}, "centre's_charge_e": {"intrinsic": 0.2, "Bader": 0.81}, "dipole_moment_D": 0.24, "highest_filled_level_eV": -6.96, "orbital_gap_eV": 3.93, "zero_point_energy_kJ_per_mol": 28.4, "entropy_at_298_K_J_per_mol_K": 220, "strongest_harmonic_infrared_bands_[cm⁻¹,km/mol]": [[932, 56], [1906, 318], [1917, 357]], "atoms_Å": "Ge 0.000 0.000 0.000; H 1.074 0.072 -1.170; H 0.936 -0.985 0.825"}}, {"species": "tBuNH2", "name": "tert-butylamine", "formula": "C4H11N", "smiles": "CC(C)(C)N", "spin": "singlet"}], "run_times": ["search over shapes, conformers and spins, with the learned potential OrbMol-v2, 3 runs (3 to 19 atoms): 16 to 90 s each on 4 vCPUs (AMD EPYC, Intel Xeon).", "PBE0-D3(BJ) relaxations and vibrations, in the DFT code (19 atoms): 159 s on 8 vCPUs (AMD EPYC).", "single points in four functionals, with PBE0's charges and bond orders, in the DFT code, 2 runs (19 atoms): 85 to 135 s each on 8 vCPUs (AMD EPYC).", "PBE0-D3(BJ) relaxations and vibrations, in the DFT code, 2 runs (3 to 16 atoms): 26 to 31 s each on 4 vCPUs (AMD EPYC).", "single points in four functionals, with PBE0's charges and bond orders, in the DFT code, 2 runs (3 to 16 atoms): 13 to 60 s each on 4 vCPUs (AMD EPYC).", "CCSD(T) in a triple-zeta basis, and MP2 in a quadruple-zeta one, in the DFT code, 3 runs (16 to 19 atoms): 29 to 249 s each on 16 vCPUs (AMD EPYC, Intel Xeon).", "CCSD(T) in a triple-zeta basis, and MP2 in a quadruple-zeta one, in the DFT code (3 atoms): 5 s on 4 vCPUs (AMD EPYC).", "search for the saddle point, with the learned potential OrbMol-v2 (19 atoms): 438 s on 4 vCPUs (AMD EPYC).", "PBE0-D3(BJ) saddle search and vibrations, in the DFT code (19 atoms): 155 s on 8 vCPUs (Intel Xeon)."]}